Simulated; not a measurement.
{"formula": "Zr4AuC2P", "space_group": "P-6m2", "property": "relaxed structure and formation energy", "method": {"name": "r²SCAN", "program": "dft", "known_error": "On alloys and other crystals with few anions or none in our tests, it missed measured formation enthalpies by 0.05 eV per atom and volumes by 1.5% on average. Its competing phases and elements may have used any of our builds. Put on one zero, their energies agreed within 0.13 meV per atom in nine of ten, but about one magnetic run in fifty ended in another state."}, "notes": ["A learned potential took the relaxation's first steps, and DFT finished it. No distortion of lower symmetry was looked for, except any that an order of spins or orbitals brings, so the crystal may be unstable against one.", "The values with spin–orbit coupling rest on a further run, with no atom moved. All the others leave it out.", "The hull is built from a list of measured and predicted phases of these elements, in the same method. Most of those were relaxed by a learned potential and then loosely by DFT, which in a few left the potential's cell as it was.", "In our tests the cohesive energies of 22 transition metals missed by 0.4 eV per atom on average, and a compound carries its elements' errors in proportion.", "The states at the Fermi level are averaged over about 0.1 eV.", "A label such as Zr1 counts that element's sites, in the structure's order.", "Our list of phases has no other structure of this formula, so none was compared."], "values": {"formation_energy_eV_per_atom": -1.005, "energy_above_hull_meV_per_atom": 52, "cohesive_energy_eV_per_atom": 6.6, "band_gap_eV": 0.0, "states_at_fermi_level_per_eV_per_atom": 0.39, "unenhanced_sommerfeld_coefficient_mJ_per_K2_per_mol_of_atoms": 0.93, "density_g_per_cm3": 7.8, "volume_Å3_per_atom": 16.42, "magnetic_order": "none", "formation_energy_with_spin_orbit_eV_per_atom": -1.011, "band_gap_with_spin_orbit_eV": 0.0, "states_at_fermi_level_with_spin_orbit_per_eV_per_atom": 0.4, "dimensions_of_bonding": 3, "is_polar": false, "nearest_neighbours_Å": {"Zr–C": 2.34, "Zr–P": 2.65, "Zr–Au": 2.92}, "neighbours": {"Zr1": "3 C at 2.36 Å, 3 P at 2.65 Å and 10 Zr (3 at 3.24, 6 at 3.42 and 1 at 3.55 Å) [ZrC₃P₃ octahedron, angles 80 to 93°]", "Zr2": "3 C at 2.34 Å, 3 Au at 2.92 Å and 9 Zr (3 at 3.24 and 6 at 3.42 Å)", "Au": "6 Zr at 2.92 Å and 6 Au at 3.42 Å [distorted anticuboctahedron]", "C": "6 Zr (3 at 2.34 and 3 at 2.36 Å)", "P": "6 Zr at 2.65 Å"}, "lowest_mixture_of_other_formulas": [{"formula": "Zr2AuC", "space_group": "Cmcm", "share_of_atoms": 0.5, "formation_energy_eV_per_atom": -0.834, "structure_is_from": "OQMD"}, {"formula": "ZrC", "space_group": "Fm-3m", "share_of_atoms": 0.25, "formation_energy_eV_per_atom": -1.003, "structure_is_from": "the Materials Project"}, {"formula": "ZrP", "space_group": "P6_3/mmc", "share_of_atoms": 0.25, "formation_energy_eV_per_atom": -1.557, "structure_is_from": "the Materials Project"}], "energy_above_that_mixture_meV_per_atom": 52}, "structure": {"cell": {"a": 3.417, "c": 12.987}, "sites": [["Zr", "2g", 0, 0, 0.3632], ["Zr", "2h", "1/3", "2/3", 0.1657], ["Au", "1a", 0, 0, 0], ["C", "2i", "2/3", "1/3", 0.2632], ["P", "1d", "1/3", "2/3", 0.5]], "relaxed_in": "r²SCAN", "before_relaxation": {"source": "a calculated one from the Open Quantum Materials Database", "space_group": "P-6m2", "cell": {"a": 3.411, "c": 13.149}, "sites": [["Zr", "2g", 0, 0, 0.3634], ["Zr", "2h", "1/3", "2/3", 0.1678], ["Au", "1a", 0, 0, 0], ["C", "2i", "2/3", "1/3", 0.2637], ["P", "1d", "1/3", "2/3", 0.5]]}}, "notes_on_the_results": {"notes": ["Through its 3 C and 3 P, Zr1 shares a face with 1 Zr, edges with 9 Zr, and corners with 9 Zr (Zr–C/P–Zr 136 to 179°). Through its 3 C, Zr2 shares edges with 3 Zr, and corners with 9 Zr (Zr–C–Zr 94 to 179°). That count leaves out Au.", "The formation energy is relative to ω-Zr (lower in r²SCAN than its usual form), fcc Au, graphite and black P (measured enthalpies usually start from red P or else from white P, which lies higher).", "No lower state came from starting with parallel or opposed spins."]}, "run_times": {"relaxation_and_ground_state": ["The learned potential PET-MAD, first guess at the structure, which DFT may not use (8 atoms): 12 s on 4 vCPUs (AMD EPYC).", "r²SCAN single point, 9 runs: from 8 s (8 atoms, 400 k-points, light settings) to 69 s (16 atoms, 200 k-points, spin-polarised, light settings) on 4 vCPUs (Intel Xeon), summing to 3.9 min.", "r²SCAN single point, 2 runs (16 atoms, 200 k-points, spin-polarised, light settings): 27 to 43 s each on 16 vCPUs (Intel Xeon).", "r²SCAN relaxation (8 atoms, 363 k-points, 5 steps): 19 s on 4 vCPUs (Intel Xeon).", "r²SCAN single point with band energies (8 atoms, 432 k-points, bands at 144 k-points): 30 s on 4 vCPUs (Intel Xeon).", "r²SCAN single point with density of states (8 atoms, 243 k-points, 1,944-point k-mesh for the density of states): 22 s on 4 vCPUs (Intel Xeon).", "r²SCAN+SOC single point with density of states (8 atoms, 243 k-points, 1,944-point k-mesh for the density of states): 29 s on 16 vCPUs (Intel Xeon).", "Together these used 47 vCPU-minutes."]}}